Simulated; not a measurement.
{"formula": "PbCO3", "space_group": "Pnma", "property": "point defect", "of": {"defect": "Cl on O's site", "site": ["O", "4c", 0.097, 0.25, 0.5888]}, "method": {"name": "HSE06 supercell at one k-point, with the atoms held where r²SCAN left them after a search in PBEsol, and corrected for its size", "program": "VASP 6.6.1, with our DFT code for the band gap and the permittivities, and pydefect 0.10.1 for the correction"}, "notes": ["Charges from +1 to −1 were calculated, in a supercell of 80 atoms whose images lie 10.5 Å apart. There, at one mean-value k-point, away from Γ, VASP relaxed twelve defect structures with PBEsol, and then, with r²SCAN, the best at each charge that the defect held. A relaxation stops, often at its first step in the second functional, once it is predicted to gain under 4 meV more in the first or 8 meV in the second, and that gain is counted. One that runs out of steps may have up to 50 meV left. The size correction (after Kumagai and Oba) uses a static permittivity of 20 to 34 by axis. Of two sites it is on the one that is lowest at a charge of +1, by 0.13 eV in PBEsol. Its other charges were started only there, and on another site its levels may differ.", "Only the nearest neighbours are listed, so longer bonds may be left out.", "In such a compound of Pb, HSE06's gap may be too wide as well as too narrow, and the levels' depths err with it.", "The remaining notes are on the crystal's structure and ground state.", "The gap in r²SCAN is typically 20 to 30% too narrow, by our tests.", "With spin–orbit coupling a gap in r²SCAN is usually too narrow, so it needn't be nearer the real one than the gap without."], "values": {"host_band_gap_eV": 4.63, "stable_charges": [1, -1], "transition_levels": [{"charges": "+1/-1", "above_valence_band_eV": 2.89, "below_conduction_band_eV": 1.74}]}, "structure": {"cell": {"a": 6.094, "b": 5.189, "c": 8.529}, "sites": [["Pb", "4c", 0.2459, 0.25, 0.0831], ["C", "4c", 0.0886, 0.25, 0.7397], ["O", "4c", 0.097, 0.25, 0.5888], ["O", "8d", 0.0906, 0.0351, 0.8155]], "relaxed_in": "r²SCAN", "starting_structure": "a calculated one from the Materials Project"}, "ground_state": {"method": "r²SCAN", "program": "our DFT code", "energy_above_hull_meV_per_atom": 0, "magnetic_order": "none"}, "notes_on_the_results": {"notes": ["VASP then ran HSE06 on three of the defect's structures and on the perfect cell, with the atoms held. Those are the states that were stable in r²SCAN or might become so, and the hybrid hasn't tested any other charge. The valence-band top is the perfect cell's highest level, moved by r²SCAN's step from its k-point to the true top, and the gap of 4.6 eV is HSE06's by our DFT code. These values leave out spin–orbit coupling, which narrows the ground state's gap by 0.27 eV.", "As the Fermi level rises through the gap, the defect's charge goes from +1 to −1. (+1/−1) lies 2.89 eV above the valence-band top and 1.74 eV below the conduction-band bottom. It takes more than one electron at once (negative U), and there the charge 0 lies 0.82 eV higher.", "Counting from the valence-band top, the study from r²SCAN's energies, in the same gap, has (+1/−1) at 2.76 eV.", "At a charge of +1, it has 1 C at 1.89 Å, where O had 1 C at 1.29 Å, and lies 0.6 Å off the site. At a charge of −1, it has 4 Pb at 2.69 to 3.22 Å, 2 C at 2.75 to 3.23 Å and 6 O at 2.87 to 3.18 Å, where O had 2 C at 1.29 to 3.33 Å, 4 O at 2.23 to 3.23 Å and 3 Pb at 2.59 to 2.77 Å, and lies 1.1 Å off the site, and one C atom has moved 1.0 Å off its site.", "The remaining notes are on the crystal's structure and ground state.", "The crystal's relaxation began in space group P2_1/c with 20 atoms in the primitive cell, and ended within 0.03 Å of the higher symmetry of space group Pnma."], "on_the_method": {"known_error": "Twenty donors' levels were 0.13 eV from measured ones on average, but the eight deeper than 0.1 eV were 0.3 off and the worst 1.2."}}, "run_times": {"this_property": ["Our DFT code, r²SCAN single point, 2 runs (20 atoms): 13 s (36 k-points) and 24 s (144 k-points) on 4 vCPUs (AMD EPYC).", "Our DFT code, HSE06 single point with band energies (20 atoms, 24 k-points, bands at 1 k-point): 44 s on 16 vCPUs (AMD EPYC).", "Our DFT code, r²SCAN single point with band energies (20 atoms, 90 k-points, bands at 4 k-points): 19 s on 4 vCPUs (AMD EPYC).", "Our DFT code, r²SCAN DFPT Γ-point phonons, permittivity and Born charges with their ground state (20 atoms, 36 k-points, further k-points of its own for the field's response): 36 s on 16 vCPUs (AMD EPYC).", "pydefect, finite-size charge corrections, 13 runs: 2 s each on 4 vCPUs, summing to 26 s.", "Its runs, timed or not, include those on the perfect crystal, and the semilocal search for the defect's structures."]}}